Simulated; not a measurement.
{"material": "InSe on WSTe", "family": "stacked monolayers of unlike semiconductors", "design": {"first": "WSTe", "second": "InSe"}, "what": "The band offsets of one monolayer on another. The barrier for an electron is the second sheet's conduction edge less the first's, and for a hole the first's valence edge less the second's. Where a sheet's two faces are of different elements, the one named last faces the other sheet. A polar sheet's free structure may be given either way up. No sheet's stability was tested. Structures are Cartesian, in Å.", "method": "Each free sheet is relaxed in r²SCAN+rVV10 within its structure type, after a rough relaxation in PBEsol. Its band edges against the vacuum are HSE06's, with r²SCAN's shift by spin–orbit coupling. A slightly strained common cell, relaxed in r²SCAN+rVV10, adds the dipole that joining makes. It stands for a twisted or incommensurate stack, on which the spacing and binding depend. The sheets' mixing of states and screening of each other are left out, as are excitons, and an alloy is one ordered cell. All is in VASP, without spin polarisation.", "check_against_measurements": {"summary": "No barrier for electrons was scored against a measurement in this family. Five between dichalcogenides of Mo, W or Pt were missed by 0.07 eV on average (Baranowski 2017, Li 2021, Catanzaro 2023, Zhao 2024, Zhang 2025). The one that was found for another sheet, from MoS₂ into BN, is converted from two measurements for holes that disagree (Xing 2020, Huberich 2026), and the calculation is 1.3 eV under their mean. The barrier for holes failed its check, mostly through doubtful measurements that it missed by up to 2.8 eV, as from WSe₂ into SnS₂ (Zribi 2019). It was 0.4 to 0.5 eV too small into BN from three dichalcogenides (Ulstrup 2019, Sushko 2020, Magorrian 2022), and 0.4 too large from MoSe₂ into PbI₂ (Xiao 2020). From WS₂ into GaS it is 0.97 eV, against 0.58 for stoichiometric GaS and 0.92 for a sulphur-poor film (Lu 2021). The least change below is a guess from those misses. No binding energy was checked.", "properties": {"barrier for electrons": {"bar": "unchecked", "least_change_taken_as_resolved": "0.6 eV"}}, "failed": {"barrier for holes": "an error in a change of 1.12 eV, against a bar of 0.35 and 1.07 for predicting no change, mostly through three doubtful measurements among nine"}}, "first": {"name": "WSTe", "formula": "WTeS", "structure_type": "trigonal prisms, like MoS₂", "edges_against_the_facing_vacuum_eV": {"r2SCAN": {"valence": -4.419, "conduction": -3.064}, "HSE06": {"valence": -4.64, "conduction": -2.903}, "HSE06_with_spin_orbit_shift": {"valence": -4.597, "conduction": -2.948}}, "edges_in_this_cell's_zone": ["0.06 Å⁻¹ from Γ", "K"], "gap_eV": 1.649, "least_direct_gap_eV": 1.746, "vacuum_rise_from_far_to_facing_side_eV": -1.481, "before_relaxing": {"symbols": ["S", "W", "Te"], "cell": [[3.1702, 0.0, 0.0], [-1.5851, 2.745474, 0.0], [0.0, 0.0, 17.635568]], "positions": [[0.0, 1.830316, 7.0], [0.0, 0.0, 8.583144], [0.0, 1.830316, 10.635568]]}, "relaxed": {"symbols": ["S", "W", "Te"], "cell": [[3.349885, 0.0, 0.0], [-1.674943, 2.901086, 0.0], [0.0, 0.0, 17.371237]], "positions": [[-0.0, 1.934057, 7.0], [-0.0, 0.0, 8.476005], [-0.0, 1.934057, 10.371237]]}}, "second": {"name": "InSe", "formula": "InSe", "structure_type": "like GaSe, with pairs of bonded cations", "edges_against_the_facing_vacuum_eV": {"r2SCAN": {"valence": -6.247, "conduction": -4.191}, "HSE06": {"valence": -6.51, "conduction": -4.098}, "HSE06_with_spin_orbit_shift": {"valence": -6.481, "conduction": -4.092}}, "edges_in_this_cell's_zone": ["0.26 Å⁻¹ from Γ", "Γ"], "gap_eV": 2.388, "least_direct_gap_eV": 2.426, "vacuum_rise_from_far_to_facing_side_eV": 0.0, "before_relaxing": {"symbols": ["Se", "In", "In", "Se"], "cell": [[4.0348, 0.0, 0.0], [-2.0174, 3.494239, 0.0], [0.0, 0.0, 19.238218]], "positions": [[0.0, 2.329493, 7.0], [0.0, 0.0, 8.199109], [0.0, 0.0, 11.039109], [0.0, 2.329493, 12.238218]]}, "relaxed": {"symbols": ["Se", "In", "In", "Se"], "cell": [[4.011502, 0.0, 0.0], [-2.005751, 3.474063, 0.0], [0.0, 0.0, 19.338105]], "positions": [[-0.0, 2.316042, 7.0], [-0.0, 0.0, 8.276036], [-0.0, 0.0, 11.062069], [-0.0, 2.316042, 12.338105]]}}, "alignment": "type II, with electrons in InSe and holes in WSTe, 0.63 eV apart", "barriers_from_first_into_second_eV": {"electron": -1.019, "hole": 1.758}, "stack": {"principal_strains": [[0.0187, 0.0187], [-0.0177, -0.0177]], "spacing_A": 3.668, "rigid_binding_meV_per_A2": 14.56, "rise_of_second_sheet_by_the_dipole_eV": 0.126, "before_relaxing": {"symbols": ["S", "W", "Te", "S", "W", "Te", "S", "W", "Te", "S", "W", "Te", "Se", "In", "In", "Se", "Se", "In", "In", "Se", "Se", "In", "In", "Se"], "cell": [[6.825077, 0.0, 0.0], [-3.412539, 5.910691, 0.0], [0.0, 0.0, 26.138342]], "positions": [[0.0, 1.97023, 7.0], [0.0, 0.0, 8.476005], [0.0, 1.97023, 10.371237], [-1.706269, 4.925576, 7.0], [-1.706269, 2.955346, 8.476005], [-1.706269, 4.925576, 10.371237], [3.412539, 1.97023, 7.0], [3.412539, 0.0, 8.476005], [3.412539, 1.97023, 10.371237], [1.70627, 4.925576, 7.0], [1.706269, 2.955346, 8.476005], [1.70627, 4.925576, 10.371237], [2.585026, 0.17, 19.138342], [3.722539, 2.14023, 17.862306], [3.722539, 2.14023, 15.076273], [2.585026, 0.17, 13.800237], [-0.827513, 2.14023, 19.138342], [0.31, 4.110461, 17.862306], [0.31, 4.110461, 15.076273], [-0.827513, 2.14023, 13.800237], [2.585026, 4.110461, 19.138342], [0.31, 0.17, 17.862306], [0.31, 0.17, 15.076273], [2.585026, 4.110461, 13.800237]]}, "relaxed": {"symbols": ["S", "W", "Te", "S", "W", "Te", "S", "W", "Te", "S", "W", "Te", "Se", "In", "In", "Se", "Se", "In", "In", "Se", "Se", "In", "In", "Se"], "cell": [[6.825077, 0.0, 0.0], [-3.412539, 5.910691, 0.0], [0.0, 0.0, 26.396862]], "positions": [[0.002365, 1.970456, 7.0], [0.000647, -0.002344, 8.453323], [0.00944, 1.968625, 10.318684], [-1.705597, 4.924331, 7.001243], [-1.705344, 2.953869, 8.456023], [-1.710037, 4.91977, 10.328363], [3.413902, 1.969994, 7.001594], [3.409225, 0.001932, 8.457688], [3.414918, 1.972504, 10.333203], [1.704224, 4.927568, 7.000891], [1.710814, 2.957782, 8.454532], [1.700973, 4.93149, 10.324533], [2.585931, 0.169802, 19.396862], [3.724325, 2.139774, 18.087841], [3.716986, 2.138705, 15.317505], [2.58653, 0.173466, 13.98958], [-0.825931, 2.140755, 19.395335], [0.313141, 4.111032, 18.086257], [0.306944, 4.111685, 15.309697], [-0.839446, 2.141594, 14.0001], [2.586272, 4.11169, 19.396179], [0.313208, 0.170184, 18.085843], [0.308396, 0.168348, 15.307903], [2.585891, 4.103667, 13.993284]]}}, "run_times": ["r²SCAN+rVV10 relaxation of a free sheet in VASP, on 10×10 k-points (3 atoms): 247 s on 16 vCPUs (Intel Xeon).", "r²SCAN and HSE06 bands of a free sheet in VASP, on 18×18 k-points (3 atoms): 421 s on 16 vCPUs (AMD EPYC).", "r²SCAN bands of a free sheet with spin–orbit coupling in VASP, on 36×36 k-points (3 atoms): 406 s on 16 vCPUs (Intel Xeon).", "r²SCAN+rVV10 relaxation of a free sheet in VASP, on 8×8 k-points (4 atoms): 367 s on 16 vCPUs (AMD EPYC).", "r²SCAN and HSE06 bands of a free sheet in VASP, on 12×12 k-points (4 atoms): 353 s on 16 vCPUs (AMD EPYC).", "r²SCAN bands of a free sheet with spin–orbit coupling in VASP, on 24×24 k-points (4 atoms): 667 s on 16 vCPUs (AMD EPYC).", "r²SCAN+rVV10 search for the stack's spacing in VASP, on 3×3 k-points (24 atoms): 645 s on 16 vCPUs (AMD EPYC).", "r²SCAN+rVV10 relaxation of the stack in VASP, on 3×3 k-points (24 atoms): 1,351 s on 16 vCPUs (Intel Xeon).", "r²SCAN+rVV10 energy and dipole of the stack in VASP, on 3×3 k-points (24 atoms): 269 s on 16 vCPUs (AMD EPYC).", "r²SCAN+rVV10 energy and dipole of the stack's lower sheet in VASP, on 3×3 k-points (12 atoms): 159 s on 16 vCPUs (AMD EPYC).", "r²SCAN+rVV10 energy and dipole of the stack's upper sheet in VASP, on 3×3 k-points (12 atoms): 271 s on 16 vCPUs (Intel Xeon)."]}